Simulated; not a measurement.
{"formula": "Fr4MnSb2Cl12", "space_group": "R-3m", "property": "orbital make-up of the electronic states", "method": {"name": "r²SCAN+U+rVV10 (U = 1.7 eV on Mn), with Löwdin's projections of the states", "program": "our DFT code", "known_error": "In our tests on eleven compounds of Cr to Ni, VASP's U, which acts on other orbitals than our DFT code's, gave the d states 1 to 9 points more of the valence edge, in one made the lowest empty state another band's, and moved the d states' centre up by up to 0.4 eV and the anion's p down by up to 0.6 in the five where those were compared, while another choice of orbitals often changes a share by 10 to 60% of itself."}, "notes": ["Our DFT code projects the states on free atoms' orbitals, made orthogonal by Löwdin's method, and our own script averages over energy, so counts and shares are approximate.", "A shell's centre is the mean energy of the middle 80% of its filled states, over all its element's atoms, and its marks are the means around their 10% and 90% points. Its count includes its share of the bonds, so a formally empty shell has one too.", "Energies are from the valence-band top, and states are counted down to −12 eV, or −17 for Sb 5s, Sb 5p and Cl 3p. A shell may have gaps between its marks, so its centre is a mean and needn't be a level. Weight in a distant band can pull a mark far out, and the centre too.", "The U lowers the filled states of the shell that it acts on and raises the empty ones, so these figures depend on its size.", "The shares of the highest filled and the lowest empty state are means over any states that are degenerate with them. Those within 0.3 eV can differ, since a flatter band nearby can outweigh that state.", "The rest of the states lies in shells that aren't named, such as most elements' outer s, or in no orbital, as between the atoms. Most metals' empty p shells aren't projected on, so their neighbours' counts and shares take in part of that weight.", "These states are calculated without spin–orbit coupling, which would split Sb 5p.", "The remaining notes are on the crystal's structure and ground state.", "Nearly all the compounds of Fr from which the hull is built are copies of like elements' compounds, so a missing competing phase is likelier than usual.", "In our tests on five chlorides and bromides, the gap in r²SCAN with a U was up to 1.5 eV too narrow.", "r²SCAN+U+rVV10 can choose the wrong magnetic order, or give one to a crystal that really has none."], "structure": {"cell": {"a": 7.523, "c": 36.602}, "sites": [["Fr", "6c", 0, 0, 0.1236], ["Fr", "6c", 0, 0, 0.374], ["Mn", "3a", 0, 0, 0], ["Sb", "6c", 0, 0, 0.2467], ["Cl", "18h", 0.1587, 0.8413, 0.2086], ["Cl", "18h", 0.1575, 0.8425, 0.96]], "relaxed_in": "r²SCAN+U+rVV10 (U = 1.7 eV on Mn)", "starting_structure": "a guess, made by putting other elements into another crystal's structure, with its cell estimated from like compounds, by learned potentials and a fit to DFT's volumes"}, "values": {"filled_shells": {"Mn 3d": {"electrons_per_atom": 5.2, "centre_eV": -3.22, "lower_mark_eV": -4.5, "upper_mark_eV": -1.3}, "Sb 5s": {"electrons_per_atom": 1.9, "centre_eV": -7.58, "lower_mark_eV": -12.9, "upper_mark_eV": -0.7}, "Sb 5p": {"electrons_per_atom": 2.0, "centre_eV": null, "lower_mark_eV": null, "upper_mark_eV": -3.0}, "Cl 3p": {"electrons_per_atom": 5.6, "centre_eV": -2.69, "lower_mark_eV": -4.7, "upper_mark_eV": -1.7}}, "shares_within_0.3_eV_of_the_valence_band_top_percent": {"Cl 3p": 64, "Mn 3d": 16, "Sb 5s": 16, "Sb 5p": 2, "the rest": 2}, "shares_within_0.3_eV_of_the_conduction_band_bottom_percent": {"Sb 5p": 57, "Cl 3p": 20, "Mn 3d": 2, "Sb 5s": 1, "the rest": 21}, "shares_of_the_highest_filled_state_percent": {"Cl 3p": 66, "Sb 5s": 16, "Mn 3d": 16, "Sb 5p": 1, "the rest": 1}, "shares_of_the_lowest_empty_state_percent": {"Sb 5p": 58, "Cl 3p": 17, "Mn 3d": 2, "the rest": 23}}, "ground_state": {"method": "r²SCAN+U+rVV10", "program": "our DFT code", "energy_above_hull_meV_per_atom": 0, "magnetic_order": "antiferromagnetic"}, "notes_on_the_results": {"notes": ["Part of Sb 5p lies far down, among the s bands, which pull its lower mark down to −15.2 eV, and can pull its centre too, which comes out at −5.86 eV, so neither is given as a value.", "The remaining notes are on the crystal's structure and ground state.", "The spins lie 7.5 Å or more apart and hardly couple, so they would be paramagnetic at all but the lowest temperatures."]}, "run_times": {"this_property": ["Our DFT code, r²SCAN+U+rVV10 single point with density of states (38 atoms, 48 k-points, 320-point k-mesh for the density of states, spin-polarised): 12 min on 16 vCPUs (Intel Xeon)."]}}